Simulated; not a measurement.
{"material": "Ni(111) on Ta₂O₅(100) (B-type pentoxide structure)", "family": "metal films on oxides and halides", "design": {"metal": "Ni(111)", "substrate": "Ta2O5(100)"}, "interface": "Ni(111) on Ta₂O₅(100) (B-type pentoxide structure)", "metal_structure": "fcc", "model": "A clean film on a clean face, at 0 K. It is strained to a common cell with at least six of its atoms to a layer, and never to a smaller one or a multiple of that, even where the two lattices match, so it usually meets the face at many different sites. The work of adhesion is the work to part them, or twice the metal's surface energy if that is less. The contact angle follows from it by the Young–Dupré equation.", "method": "r²SCAN+rVV10 with PAW at 450 eV, in the DFT code. The learned potential PET-MAD searched for the face's reconstruction and the film's placing, and DFT relaxed the lowest that it found, with the ceramic's lower half held and the film's outer layers rigid. There is no dipole correction. Each material's crystal and surface energy, and an insulator's band edges, were calculated once beforehand, and aren't among this design's timed runs.", "check_against_measurements": {"summary": "The work of adhesion was compared with published wetting, mostly read at second hand (Harding 1970, Ogino 1973, Li 1992, Gladkikh 2015, and others). Nearly all is of liquid drops, whose works were divided by 0.78, the median ratio of the liquids' measured tensions to the calculated surface energies. On 46 pairs, changes were 0.73 J/m² off, against 0.84 for predicting none, but changes of substrate alone were no better than predicting none, and Fe, Co and Ni on silica came out about 1 J/m² too low. So the least change is supported only for a change of metal. A single contact angle, fitted to all pairs, does better, at 0.60. Pairs that reacted in the laboratory were left out, though some are allowed here, such as Ti on MgO. The angle was not scored, and the height and the barrier are unchecked. Three pairs that were found later, on Y₂O₃ and BaTiO₃, were missed by 0.4 to 0.6 J/m², and leave those figures nearly as they are. Only 16 of the listed crystals were compared, so the rest are unchecked, as are films of Sb, Bi and compounds.", "properties": {"work of adhesion": {"bar": "missed, with an error in a change of 0.73 J/m² where at most 0.45 was allowed, and 73% of signs right where 80% were needed", "least_change_taken_as_resolved": "0.8 J/m²"}}, "failed": {"a work of adhesion's change between two substrates": "an error in a change of 0.68 J/m², against a bar of 0.45 and 0.60 for predicting no change"}}, "warnings": ["The pair was screened for reactions by a potential with no spin, which can miss this metal's.", "There is no Hubbard U, and no spin unless the metal is a magnet, so electrons that pass to the oxide's cations are poorly described."], "work_of_adhesion_J_per_m2": 1.32, "work_to_part_J_per_m2": 1.32, "work_to_part_before_sides_relax_J_per_m2": 1.86, "work_to_part_by_PET_MAD_J_per_m2": 0.93, "given_back_as_sides_relax_J_per_m2": {"film": 0.09, "ceramic": 0.45}, "contact_angle_degrees": 118, "metal_surface_energy_J_per_m2": 2.47, "ceramic_surface_energy_mean_of_both_faces_J_per_m2": 1.26, "first_layer_above_highest_ceramic_atom_angstrom": 1.67, "first_layer_to_nearest_ceramic_atom": {"Ni–O": {"least_angstrom": 1.92, "mean_angstrom": 2.42, "film_atoms": 15, "film_atoms_near_the_least": 8, "near_means_within_angstrom": 0.35}, "Ni–Ta": {"least_angstrom": 2.6, "mean_angstrom": 2.99, "film_atoms": 15, "film_atoms_near_the_least": 7, "near_means_within_angstrom": 0.35}}, "in_the_top_angstrom_of_a_cell_of_the_bare_face": "4 O and 2 Ta", "area_angstrom2": 80.1, "film_principal_strains": [0.0657, -0.0366], "angle_as_laid_between_film_shortest_in_plane_bond_and_face_shortest_repeat_degrees": 8.1, "k_mesh": [4, 3, 1], "electron_barrier_with_HSE06_edges_eV": 1.02, "ceramic_HSE06_gap_on_its_mesh_eV": 4.79, "barrier_range_over_the_middle_atoms_eV": 0.35, "barrier_definition": "The bulk's HSE06 conduction edge, lined up on the electrostatic potential at the slab's middle atoms, less the slab's r²SCAN+rVV10 Fermi level. The range is the span of those atoms' line-ups. That span is between single sites of a thin, relaxed slab, and isn't the mean's error. In 173 test designs the innermost atoms alone moved the mean by at most about 0.25 eV.", "bulk_HSE06_and_r2SCAN_edges_seconds_on_16_CPUs": 100, "crystals": ["Ta₂O₅ is indexed in C2/c, with a = 12.782 Å, b = 4.846 Å, c = 5.512 Å, β = 104.2°, as DFT relaxed it. It started from the Crystallography Open Database's entry 1528678, of Nb2O5, which PET-MAD relaxed first."], "structure_relaxed_by_PET_MAD": {"cell_angstrom": [[4.846, 5.512, 0.0], [-9.691, 5.512, 0.0], [0.0, 0.0, 30.091]], "elements": ["O", "O", "O", "O", "O", "O", "Ta", "Ta", "Ta", "Ta", "Ta", "Ta", "O", "O", "O", "O", "O", "O", "O", "O", "O", "O", "O", "O", "O", "O", "O", "O", "O", "O", "Ta", "Ta", "Ta", "Ta", "Ta", "Ta", "O", "O", "O", "O", "O", "O", "O", "O", "O", "O", "O", "O", "Ta", "Ta", "Ta", "Ta", "Ta", "Ta", "O", "O", "O", "O", "O", "O", "O", "O", "O", "O", "O", "O", "O", "O", "O", "O", "O", "O", "Ta", "Ta", "Ta", "Ta", "Ta", "Ta", "O", "O", "O", "O", "O", "O", "Ni", "Ni", "Ni", "Ni", "Ni", "Ni", "Ni", "Ni", "Ni", "Ni", "Ni", "Ni", "Ni", "Ni", "Ni", "Ni", "Ni", "Ni", "Ni", "Ni", "Ni", "Ni", "Ni", "Ni", "Ni", "Ni", "Ni", "Ni", "Ni", "Ni", "Ni", "Ni", "Ni", "Ni", "Ni", "Ni", "Ni", "Ni", "Ni", "Ni", "Ni", "Ni", "Ni", "Ni", "Ni", "Ni", "Ni", "Ni", "Ni", "Ni", "Ni", "Ni", "Ni", "Ni", "Ni", "Ni", "Ni", "Ni", "Ni", "Ni"], "positions_angstrom": [[-4.699, 5.942, 5.5], [0.146, 0.429, 5.5], [0.146, 5.942, 5.5], [-4.989, 3.185, 5.5], [-4.989, 8.697, 5.5], [-0.143, 3.185, 5.5], [-3.766, 9.945, 6.303], [1.08, 4.433, 6.303], [-3.766, 4.433, 6.303], [-1.078, 7.189, 6.302], [-5.924, 7.189, 6.302], [-1.078, 1.677, 6.302], [-2.555, 8.439, 6.341], [2.29, 2.927, 6.341], [-2.555, 2.927, 6.341], [-7.133, 5.682, 6.339], [2.558, 5.682, 6.339], [-2.287, 5.682, 6.339], [-4.359, 10.042, 8.094], [0.487, 4.53, 8.094], [-4.359, 4.53, 8.094], [-0.487, 7.285, 8.094], [-5.333, 7.285, 8.094], [-0.487, 1.773, 8.094], [-2.145, 9.157, 9.439], [2.701, 3.645, 9.439], [-2.145, 3.645, 9.439], [-2.701, 6.401, 9.439], [-7.547, 6.401, 9.439], [2.145, 6.401, 9.439], [-1.196, 7.629, 9.828], [-6.042, 7.629, 9.828], [-1.196, 2.117, 9.828], [-8.495, 4.873, 9.827], [1.196, 4.873, 9.827], [-3.649, 4.873, 9.827], [-0.35, 5.832, 10.637], [-5.196, 5.832, 10.637], [-0.35, 0.32, 10.637], [-4.496, 8.588, 10.637], [0.35, 3.076, 10.637], [-4.496, 3.076, 10.637], [-2.076, 7.514, 11.761], [-6.916, 7.507, 11.778], [-2.068, 2.007, 11.779], [-7.618, 4.769, 11.78], [2.072, 4.761, 11.764], [-2.766, 4.754, 11.768], [-1.206, 5.698, 12.52], [-6.066, 5.712, 12.587], [3.626, 5.699, 12.541], [-3.626, 8.464, 12.524], [1.209, 2.937, 12.522], [-3.621, 2.955, 12.566], [-5.13, 4.179, 12.945], [-5.132, 9.687, 12.964], [-0.29, 4.172, 12.968], [-4.563, 6.944, 12.965], [0.297, 1.409, 12.962], [0.288, 6.939, 12.964], [-2.906, 8.84, 14.288], [1.921, 3.318, 14.273], [-2.998, 3.36, 14.357], [-1.944, 6.083, 14.268], [-6.648, 5.988, 14.417], [2.946, 6.086, 14.306], [-4.512, 10.681, 15.8], [0.332, 5.22, 15.826], [-4.59, 5.14, 16.434], [-0.338, 7.946, 15.828], [-5.146, 7.885, 15.884], [-0.324, 2.423, 15.867], [-3.609, 9.004, 16.012], [1.226, 3.55, 16.0], [-3.618, 3.446, 16.15], [-1.28, 6.255, 16.007], [-6.147, 6.284, 16.228], [3.623, 6.249, 16.059], [-2.729, 7.365, 16.753], [-7.639, 7.408, 16.796], [-2.76, 1.786, 16.801], [-7.087, 4.576, 17.023], [2.783, 4.54, 16.732], [-2.069, 4.607, 16.741], [2.287, 6.625, 18.605], [4.016, 8.339, 18.715], [1.266, 8.719, 18.803], [-1.204, 9.044, 18.66], [5.527, 10.186, 18.704], [2.968, 10.492, 18.6], [0.34, 10.907, 18.522], [-2.25, 11.188, 18.7], [4.833, 6.124, 18.726], [4.554, 12.36, 18.734], [1.961, 12.763, 18.63], [-0.639, 13.111, 18.688], [6.491, 7.907, 18.601], [0.885, 14.944, 18.774], [8.069, 9.851, 18.58], [3.455, 5.795, 20.609], [5.14, 7.617, 20.64], [2.566, 8.01, 20.661], [-0.093, 8.345, 20.666], [6.732, 9.428, 20.612], [4.154, 9.85, 20.633], [1.551, 10.217, 20.617], [-0.975, 10.564, 20.626], [-3.622, 10.914, 20.68], [5.802, 11.672, 20.642], [3.15, 12.02, 20.614], [0.6, 12.417, 20.593], [-2.0, 12.72, 20.621], [2.218, 14.242, 20.636], [-0.446, 14.614, 20.638], [4.716, 5.044, 22.59], [6.331, 6.882, 22.59], [3.747, 7.249, 22.59], [1.162, 7.617, 22.59], [7.946, 8.719, 22.59], [5.362, 9.087, 22.59], [2.777, 9.454, 22.59], [0.193, 9.822, 22.59], [-2.391, 10.189, 22.59], [6.977, 10.924, 22.59], [4.393, 11.291, 22.59], [1.808, 11.659, 22.59], [-0.776, 12.026, 22.59], [3.424, 13.496, 22.59], [0.839, 13.864, 22.59], [2.347, 6.759, 24.591], [3.962, 8.597, 24.591], [1.378, 8.964, 24.591], [-1.207, 9.332, 24.591], [5.577, 10.434, 24.591], [2.993, 10.802, 24.591], [0.408, 11.169, 24.591], [-2.176, 11.536, 24.591], [4.931, 6.392, 24.591], [4.608, 12.639, 24.591], [2.024, 13.006, 24.591], [-0.561, 13.374, 24.591], [6.546, 8.229, 24.591], [1.055, 15.211, 24.591], [8.162, 10.066, 24.591]]}, "structure_relaxed_by_DFT": {"cell_angstrom": [[4.846, 5.512, 0.0], [-9.691, 5.512, 0.0], [0.0, 0.0, 30.091]], "elements": ["O", "O", "O", "O", "O", "O", "Ta", "Ta", "Ta", "Ta", "Ta", "Ta", "O", "O", "O", "O", "O", "O", "O", "O", "O", "O", "O", "O", "O", "O", "O", "O", "O", "O", "Ta", "Ta", "Ta", "Ta", "Ta", "Ta", "O", "O", "O", "O", "O", "O", "O", "O", "O", "O", "O", "O", "Ta", "Ta", "Ta", "Ta", "Ta", "Ta", "O", "O", "O", "O", "O", "O", "O", "O", "O", "O", "O", "O", "O", "O", "O", "O", "O", "O", "Ta", "Ta", "Ta", "Ta", "Ta", "Ta", "O", "O", "O", "O", "O", "O", "Ni", "Ni", "Ni", "Ni", "Ni", "Ni", "Ni", "Ni", "Ni", "Ni", "Ni", "Ni", "Ni", "Ni", "Ni", "Ni", "Ni", "Ni", "Ni", "Ni", "Ni", "Ni", "Ni", "Ni", "Ni", "Ni", "Ni", "Ni", "Ni", "Ni", "Ni", "Ni", "Ni", "Ni", "Ni", "Ni", "Ni", "Ni", "Ni", "Ni", "Ni", "Ni", "Ni", "Ni", "Ni", "Ni", "Ni", "Ni", "Ni", "Ni", "Ni", "Ni", "Ni", "Ni", "Ni", "Ni", "Ni", "Ni", "Ni", "Ni"], "positions_angstrom": [[-4.699, 5.942, 5.5], [0.146, 0.429, 5.5], [0.146, 5.942, 5.5], [-4.989, 3.185, 5.5], [-4.989, 8.697, 5.5], [-0.143, 3.185, 5.5], [-3.766, 9.945, 6.303], [1.08, 4.433, 6.303], [-3.766, 4.433, 6.303], [-1.078, 7.189, 6.302], [-5.924, 7.189, 6.302], [-1.078, 1.677, 6.302], [-2.555, 8.439, 6.341], [2.29, 2.927, 6.341], [-2.555, 2.927, 6.341], [-7.133, 5.682, 6.339], [2.558, 5.682, 6.339], [-2.287, 5.682, 6.339], [-4.359, 10.042, 8.094], [0.487, 4.53, 8.094], [-4.359, 4.53, 8.094], [-0.487, 7.285, 8.094], [-5.333, 7.285, 8.094], [-0.487, 1.773, 8.094], [-2.145, 9.157, 9.439], [2.701, 3.645, 9.439], [-2.145, 3.645, 9.439], [-2.701, 6.401, 9.439], [-7.547, 6.401, 9.439], [2.145, 6.401, 9.439], [-1.196, 7.629, 9.828], [-6.042, 7.629, 9.828], [-1.196, 2.117, 9.828], [-8.495, 4.873, 9.827], [1.196, 4.873, 9.827], [-3.649, 4.873, 9.827], [-0.35, 5.832, 10.637], [-5.196, 5.832, 10.637], [-0.35, 0.32, 10.637], [-4.496, 8.588, 10.637], [0.35, 3.076, 10.637], [-4.496, 3.076, 10.637], [-2.079, 7.524, 11.745], [-6.917, 7.515, 11.749], [-2.062, 2.017, 11.759], [-7.618, 4.769, 11.756], [2.071, 4.768, 11.743], [-2.766, 4.762, 11.752], [-1.207, 5.726, 12.538], [-6.066, 5.718, 12.559], [3.614, 5.72, 12.556], [-3.617, 8.479, 12.557], [1.218, 2.954, 12.531], [-3.59, 2.982, 12.612], [-5.122, 4.196, 12.94], [-5.128, 9.704, 12.945], [-0.279, 4.19, 12.959], [-4.574, 6.956, 12.96], [0.294, 1.425, 12.948], [0.287, 6.958, 12.95], [-2.913, 8.839, 14.296], [1.957, 3.308, 14.25], [-2.967, 3.361, 14.355], [-1.967, 6.1, 14.246], [-6.723, 6.003, 14.343], [2.927, 6.102, 14.286], [-4.495, 10.72, 15.718], [0.349, 5.248, 15.754], [-4.615, 5.189, 16.385], [-0.324, 7.993, 15.725], [-5.161, 7.896, 15.859], [-0.309, 2.456, 15.875], [-3.65, 9.045, 16.038], [1.238, 3.607, 15.976], [-3.629, 3.495, 16.198], [-1.252, 6.321, 15.985], [-6.187, 6.31, 16.13], [3.64, 6.289, 16.05], [-2.727, 7.391, 16.677], [-7.632, 7.422, 16.752], [-2.756, 1.79, 16.735], [-7.071, 4.622, 16.974], [2.81, 4.552, 16.653], [-2.058, 4.648, 16.645], [2.266, 6.63, 18.584], [3.989, 8.371, 18.66], [1.223, 8.729, 18.78], [-1.217, 9.079, 18.613], [5.507, 10.218, 18.687], [2.908, 10.522, 18.556], [0.336, 10.954, 18.506], [-2.266, 11.226, 18.69], [4.811, 6.144, 18.711], [4.513, 12.374, 18.718], [1.963, 12.803, 18.586], [-0.644, 13.148, 18.687], [6.478, 7.949, 18.579], [0.86, 14.972, 18.751], [8.043, 9.881, 18.55], [3.446, 5.791, 20.601], [5.107, 7.608, 20.615], [2.541, 8.011, 20.637], [-0.131, 8.336, 20.65], [6.705, 9.439, 20.592], [4.132, 9.837, 20.611], [1.53, 10.198, 20.607], [-1.001, 10.557, 20.62], [-3.64, 10.918, 20.664], [5.783, 11.672, 20.629], [3.125, 12.01, 20.598], [0.586, 12.407, 20.576], [-2.018, 12.729, 20.601], [2.203, 14.244, 20.611], [-0.454, 14.604, 20.636], [4.689, 5.015, 22.59], [6.304, 6.852, 22.59], [3.72, 7.22, 22.59], [1.136, 7.587, 22.59], [7.92, 8.69, 22.59], [5.335, 9.057, 22.59], [2.751, 9.425, 22.59], [0.166, 9.792, 22.59], [-2.418, 10.16, 22.59], [6.95, 10.895, 22.59], [4.366, 11.262, 22.59], [1.782, 11.63, 22.59], [-0.803, 11.997, 22.59], [3.397, 13.467, 22.59], [0.812, 13.834, 22.59], [2.32, 6.73, 24.592], [3.935, 8.567, 24.592], [1.351, 8.935, 24.592], [-1.234, 9.302, 24.592], [5.551, 10.405, 24.592], [2.966, 10.772, 24.592], [0.382, 11.14, 24.592], [-2.203, 11.507, 24.592], [4.904, 6.362, 24.592], [4.581, 12.61, 24.592], [1.997, 12.977, 24.592], [-0.587, 13.344, 24.592], [6.52, 8.2, 24.592], [1.028, 15.182, 24.592], [8.135, 10.037, 24.592]]}, "run_times": ["search of a film's placings with PET-MAD (144 atoms): 158 s on 16 vCPUs (AMD EPYC).", "r²SCAN+rVV10 relaxation of a slab (144 atoms): 1,420 s on 60 vCPUs (Intel Xeon).", "r²SCAN+rVV10 relaxation of a slab, 4 runs (60 to 84 atoms): 69 to 485 s each on 16 vCPUs (AMD EPYC, Intel Xeon).", "r²SCAN+rVV10 levels of a slab (144 atoms): 217 s on 60 vCPUs (AMD EPYC)."]}